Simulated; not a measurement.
{"formula": "Mg2SiO4", "space_group": "Imma", "property": "surface energy and band edges", "of": {"face": "(0 0 1)", "termination": "half a plane of Mg2O8, with Mg at 0.19 Å beneath it as cut"}, "method": {"name": "r²SCAN on a slab, with HSE06 for the band edges that are marked so", "program": "dft", "known_error": "In our tests on ten faces, ionisation energies were on average 0.4 eV off in HSE06 and 0.8 in r²SCAN, and up to 1.1 and 1.7 too low (MgO), and seven faces' affinities 0.3 and 0.4 eV off on average, and up to 0.9 and 1.2; the surface energy is untested."}, "notes": ["The band edges are the crystal's own, and leave out the face's states in the gap.", "The cut leaves half of one plane on each side, and a face that ends in a whole plane can have very different values.", "The cut breaks 24.5 Mg–O (2.03 to 2.12 Å) bonds per nm², for the two new faces together.", "The slab is bare and stoichiometric. A learned potential (PET-OMat) chose its cut and starting positions, from which r²SCAN relaxed it, with its middle held. A reconstruction may have been missed.", "The remaining notes are on the crystal's structure and ground state.", "The measured crystal that matches it was made under high pressure, and may be only metastable at normal pressure.", "A real form can lie above another if it is made at high pressure or temperature. DFT can also misrank two forms, as r²SCAN puts rutile above anatase, and hcp Co above bcc.", "The gap in r²SCAN is typically 20 to 30% too narrow, by our tests."], "structure": {"cell": {"a": 5.7, "b": 11.439, "c": 8.248}, "sites": [["Mg", "4a", 0, 0, 0], ["Mg", "4e", 0, 0.25, 0.0289], ["Mg", "8g", 0.25, 0.6275, 0.25], ["Si", "8h", 0, 0.1198, 0.3831], ["O", "4e", 0, 0.25, 0.2828], ["O", "4e", 0, 0.25, 0.7826], ["O", "8h", 0, 0.0098, 0.2553], ["O", "16j", 0.239, 0.1227, 0.4926]], "relaxed_in": "r²SCAN", "starting_structure": "a measured one from the Crystallography Open Database", "slab": {"atoms": 140, "thickness_A": 20.6, "surface_cell": {"a": 5.7, "b": 11.44, "gamma": 90.0}}}, "values": {"surface_energy_J_per_m2": 1.58, "ionisation_energy_eV": 7.17, "electron_affinity_eV": 1.58, "ionisation_energy_hse06_eV": 7.98, "electron_affinity_hse06_eV": 1.35, "gap_at_face_eV": 2.54, "filled_surface_states_above_valence_top_eV": 1.51, "empty_surface_states_below_conduction_bottom_eV": 1.53, "tensile_surface_stress_averaged_over_directions_N_per_m": 1.0, "outer_atoms_move_out_from_slab_middle_A": {"O": {"least": -0.03, "greatest": 0.07}, "Mg": -0.21}}, "ground_state": {"method": "r²SCAN", "program": "dft", "energy_above_hull_meV_per_atom": 38, "magnetic_order": "none"}, "notes_on_the_results": {"notes": ["Another cut of this face gives 1.53 J/m².", "The remaining notes are on the crystal's structure and ground state.", "The crystal lies 38 meV per atom above another structure of this formula, a measured one (COD 9014297) in space group Pnma."]}, "run_times": {"this_property": ["The learned potential PET-OMat, first guess at the structure, which DFT may not use (28 atoms): 13 s on 4 vCPUs (AMD EPYC).", "The learned potential PET-OMat, screening and relaxations of candidate slabs, 4 runs: from 8 s (at most 128 atoms) to 13 min (at most 128 atoms, 12 faces) on 16 vCPUs (AMD EPYC), summing to 20 min.", "r²SCAN relaxation in a fixed cell, 8 runs (cell with vacuum): from 43 s (84 atoms, 6 k-points, 5 steps) to 1.7 min (252 atoms, 2 k-points, 6 steps) on 16 vCPUs (AMD EPYC), summing to 9.2 min.", "r²SCAN single point, 13 runs: from 11 s (56 atoms, 30 k-points) to 3.2 min (252 atoms, 6 k-points, cell with vacuum) on 16 vCPUs (AMD EPYC), summing to 12 min.", "r²SCAN single point, 2 runs (28 atoms): 15 s (48 k-points) and 18 s (72 k-points) on 4 vCPUs (AMD EPYC).", "r²SCAN single point with band energies, 4 runs (cell with vacuum): from 2.2 min (140 atoms, 8 k-points, bands at 18 k-points) to 4.5 min (252 atoms, 6 k-points, bands at 14 k-points) on 16 vCPUs (AMD EPYC), summing to 14 min.", "r²SCAN single point with band energies (28 atoms, 32 k-points, bands at 1 k-point): 11 s on 4 vCPUs (AMD EPYC).", "HSE06 single point (28 atoms, 32 k-points): 21 s on 16 vCPUs (AMD EPYC).", "HSE06 single point, 2 runs (cell with vacuum): 26 min (112 atoms, 4 k-points) and 58 min (168 atoms, 2 k-points) on 32 vCPUs.", "HSE06 single point, 2 runs (84 atoms, 6 k-points, cell with vacuum): 22 to 26 min each on 16 vCPUs (AMD EPYC).", "Together these used 73 vCPU-hours.", "These runs were for 4 cuts of its faces together."]}}